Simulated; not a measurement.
{"film": "amorphous In–Ga–Zn oxide (In:Ga:Zn = 4:1:1)", "defect": "one added H", "method": "Plane-wave PAW DFT in VASP 6.6.1, with the potentials In_d, Ga_d_GW, Zn, O and H, at 450 eV, in a periodic amorphous cell of about 72 metal atoms, made self-consistent at the one k-point (¼, ¼, ¼). Each run begins with a rough one in PBEsol, which in a charged cell gives a BRMIX warning, as it starts from neutral atoms. Every run is a single point at a structure that r²SCAN relaxed in our DFT code, in a cell that a learned potential had quenched. A defect's structure is a minimum from a search about one site. It needn't be the lowest there, nor its charge the stable one. The cell has one defect for about 100 O, and a uniform background cancels any charge. Its O are matched to the perfect film's by the least movement, which also names any vacant site, and a distance from the defect is from the nearest of that site and its H. r²SCAN and LAK are meta-GGAs, and HSE06 is a screened hybrid. A shift is a core electron's binding energy, as XPS sees it, less its element's mean in the perfect cell. An initial-state shift has no hole, and is that of the depth of r²SCAN's 1s level, for the metals too. A shift with the hole comes from the cost in total energy of taking an electron from one atom's O 1s, In 3d, Ga 2p or Zn 2p shell and out of the cell, while the valence electrons relax, without spin, and the atoms and the other core electrons are held. That cost less the 1s level's depth is set against its mean over eight O, or two atoms of that metal, drawn at random from the perfect cell, and the difference is added to the initial-state shift. A defect's cell is aligned with the perfect one on the levels of the half of the atoms that lie furthest from the defect. The atoms described are any hydroxyl's O, the nearest metal to any H on metal and, where electrons are trapped, the nearby metal or pair of metals whose spheres gain most s electrons in r²SCAN. Beside an H, those must also match the metals that hold the electrons in our DFT code. If that leaves no O or no metal, the most changed one is added, which is that within 4 Å whose 1s level the defect moves most, up or down. In, Ga and Zn count as bonded to O within 2.65, 2.35 and 2.5 Å, and to H within 2.45, 2.2 and 2.25, and H to O within 1.3.", "film's_making": "The film is modelled by 7 cubic, periodic and stoichiometric cells of 174 atoms, with no surface and no hydrogen of their own. A learned potential cooled each from a melt, at 10 K/ps from 1,900 to 700 K, at no pressure. 1 more of this film's cells was dropped for beginning to crystallise. r²SCAN relaxed the cells to zero pressure, though a cube keeps a shear stress of about 1 GPa, and aged them: it put a vacancy (neutral, and +2) or a proton at each O, or a hydride beside each metal atom, relaxed, undid that and relaxed again, and kept any form that was over 0.04 eV lower with no O–O or metal–metal bond. A wider search can still find lower ones. A sputtered or ALD film isn't made so, and its structure may differ.", "known_errors": "An initial-state shift can have the wrong sign beside a defect: in our first 450 or so defects, r²SCAN's hole added 0.4 to 1.0 eV at a hydroxyl, and took 0.3 to 1.0 eV from a metal with trapped electrons, 0.2 ± 0.1 from a hydride's metal and 0.1 ± 0.2 from an O beside a vacancy. Beside a charged defect that was alone, with no free carriers, the shifts would be roughly 0.2 eV higher for each positive charge and lower for each negative one, which can be 100% of them, and that isn't added. The few drawn atoms leave the zero of the shifts with a hole unsure by about 0.04 eV, or 8% of a shift of 0.5 eV. In five defects' cells, a cutoff of 600 eV or four k-points moved r²SCAN's shifts by at most 0.01 eV, or 2% of their mean size. Between gases, such shifts were within about 5% of those of PySCF with all electrons, though each metal had only two or three gases. No larger cell was tried, and no second code has repeated a film.", "lab_check": "Against hydroxyls' measured O 1s shifts in eight crystalline hydroxides and oxyhydroxides, r²SCAN's were 14% (0.16 eV) off on average, mostly too small, which passes our bar of 25%. LAK's and HSE06's were 12% off. In amorphous InGaZnO₄, ZnGa₂O₄ and ZnAl₂O₄, seven separations of O 1s from a metal's line, less the same in that metal's own oxide, were 92% (0.23 eV) off in r²SCAN, which misses that bar, though the sources themselves scatter by 0.1 to 0.3 eV. The shifts of metal–metal bonds in GaSe and InSe had the right sign and were 33% too small, but are too few for a test. No shift at a vacancy or a hydride was checked.", "series": "XPS shifts: added H atoms in amorphous In–Ga–Zn oxide (In:Ga:Zn = 4:1:1)", "cell": {"name": "cell 5, site 157", "atoms_with_no_defect": "In48 Ga12 Zn12 O102", "side_Å": 13.17, "film's_density_g/cm³": 6.37}, "charge": "+1", "hydrogen_is": "a hydroxyl", "atoms_within_4_Å_of_the_defect_or_described_below,_by_their_numbers_in_this_cell,_xyz_in_Å": "H 174: 0.00 0.00 0.00; O 74: 0.69 0.69 0.01; O 112: -1.23 -1.40 -0.62; Zn 71: -0.95 -0.26 -2.11; O 92: -1.47 1.30 1.55; Ga 48: 2.21 0.48 -1.15; In 12: 1.53 0.91 1.90; O 126: 0.68 0.67 -2.56; O 87: -1.94 1.56 -1.61; O 111: 1.25 -1.33 2.44; O 157: 3.22 0.49 0.60; In 38: -0.18 2.66 -2.09; In 29: -2.20 -0.44 2.55; In 47: -3.05 1.58 0.18; O 161: -1.35 -2.44 2.15; O 77: 2.81 -1.09 -1.85; In 23: -0.66 -3.39 -1.08; O 103: -3.66 -0.36 0.89; In 1: -3.34 -1.82 -0.68; In 4: 2.08 -3.00 1.47", "about_this_form": ["The film doesn't go back once this defect is undone, so its changes include a lasting rearrangement."], "atoms": [{"line": "O 1s of atom 74", "is": "a hydroxyl's O", "neighbours_(and_how_many_O_each_metal_has)": "Ga at 1.92 Å (5 O), In at 2.08 Å (5 O); H at 0.980 Å", "from_the_defect_Å": 0.98, "in_the_perfect_film": "Ga at 1.89 Å (5 O), In at 2.07 Å (5 O), In at 2.24 Å (5 O)", "moved_from_there_Å": 0.26, "initial-state_shift_in_r²SCAN_eV": 0.79, "of_which_the_change_from_the_perfect_film_eV": 0.96, "shift_with_the_hole_eV": {"r²SCAN": 1.61, "LAK": 1.71, "HSE06": 1.63}}, {"line": "In 3d of atom 29", "is": "the most changed metal within 4 Å", "neighbours": "O at 2.14, 2.21, 2.21, 2.21, 2.28 and 2.29 Å; nearest metal Ga at 3.05 Å", "from_the_defect_Å": 3.4, "in_the_perfect_film": "O at 2.09, 2.11, 2.12, 2.24 and 2.32 Å; nearest metal Ga at 3.04 Å", "moved_from_there_Å": 1.85, "initial-state_shift_in_r²SCAN_eV": 0.17, "of_which_the_change_from_the_perfect_film_eV": -0.28, "shift_with_the_hole_eV": {"r²SCAN": 0.1, "LAK": 0.14, "HSE06": 0.1}}], "other_atoms_within_4_Å": {"columns": "the atom (and its neighbours), its distance from the defect in Å, its initial-state shift in r²SCAN, and the change in that from the perfect film, in eV", "rows": ["O 112 (In2Zn, was In3Zn) 1.96 -0.11 -0.73", "Zn 71 (4 O) 2.33 -0.04 -0.17", "O 92 (In2Zn) 2.50 -0.02 -0.01", "Ga 48 (5 O) 2.54 0.06 0.13", "In 12 (5 O) 2.61 0.10 0.11", "O 126 (In2GaZn) 2.73 0.05 -0.10", "O 87 (In3Zn) 2.96 0.12 -0.04", "O 111 (In3Ga, was In4Ga) 3.05 0.06 -0.40", "O 157 (InGa2) 3.31 -0.11 -0.04", "In 38 (5 O) 3.39 -0.03 -0.07", "In 47 (5 O) 3.44 0.21 0.18", "O 161 (In2Ga) 3.52 -0.36 -0.26", "O 77 (Ga2Zn2) 3.54 -0.07 0.06", "In 23 (5 O) 3.62 0.27 -0.17", "O 103 (In4, was In3) 3.79 0.35 0.43", "In 1 (5 O) 3.87 -0.13 0.01", "In 4 (6 O) 3.94 0.44 -0.23"]}, "initial-state_shifts_in_r²SCAN_of_the_cell's_101_O_other_than_a_hydroxyl's": {"mean_change_from_the_perfect_film_of_the_9_within_4_Å_eV": -0.12, "greatest_eV": {"here": 0.86, "at_the_same_sites_in_the_perfect_film": 0.86}, "number_over_+0.8_eV": {"here": 1, "at_the_same_sites_in_the_perfect_film": 1}}, "rough_addition_to_the_shifts_beside_the_defect_if_it_were_alone,_with_no_background_or_free_carriers,_as_a_point_charge_in_the_film's_calculated_static_permittivity_eV": 0.18, "mean_seconds_for_one_hole_on_16_vCPUs,_with_the_last_two_starting_from_r²SCAN's_orbitals": {"the start in PBEsol": 232, "r²SCAN": 410, "LAK": 529, "HSE06": 2991}, "run_times": ["r²SCAN ground state, with core levels and field gradients, in VASP, 2 runs (174 to 175 atoms): 583 to 977 s each on 16 vCPUs (AMD EPYC).", "single points with a core hole in r²SCAN, then LAK, then HSE06, in VASP, 2 runs (175 atoms): 2,945 to 5,380 s each on 16 vCPUs (AMD EPYC).", "LAK ground state, with core levels and field gradients, in VASP (175 atoms): 1,026 s on 16 vCPUs (AMD EPYC).", "HSE06 ground state, with core levels and field gradients, in VASP (175 atoms): 3,292 s on 16 vCPUs (Intel Xeon)."]}